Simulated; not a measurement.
{"formula": "AgScP2S6", "space_group": "P-31c", "property": "effective masses", "method": {"name": "r²SCAN+rVV10 without spin–orbit coupling or phonons, as the bare bands' conductivity masses, averaged over each edge's carriers at 300 K", "program": "The DFT code and BoltzTraP2 26.3.1"}, "notes": ["A carrier's mass is the harmonic mean over directions.", "The distance to the next band is the least at one k-point, among the states within 0.1 eV of the edge.", "Coordinates of k are in the reciprocal axes of the conventional cell.", "The remaining notes are on the crystal's structure and ground state.", "r²SCAN+rVV10 puts Cu's and Ag's filled d levels too high, so such a compound's gap is typically 0.6 to 1.1 eV too narrow, and can close."], "caution": "Some of these results are doubtful; see the notes after them.", "values": {"electron_mass_mₑ": 3.1, "electron_masses_by_direction_mₑ": {"in the ab plane": 2.3, "along c": 9.2}, "electron_density_of_states_mass_mₑ": 8.4, "effective_density_of_conduction_states_at_300_K_per_cm3": 6.1e+20, "conduction_bottom_at": "near k = (0.39, 0.22, 0.16)", "distance_to_the_next_conduction_band_eV": 0.0, "hole_mass_mₑ": 3.4, "hole_masses_by_direction_mₑ": {"in the ab plane": 3.2, "along c": 3.7}, "hole_density_of_states_mass_mₑ": 8.8, "effective_density_of_valence_states_at_300_K_per_cm3": 6.6e+20, "valence_top_at": "near k = (0.23, 0.23, 0.14)", "distance_to_the_next_valence_band_eV": 0.0}, "structure": {"cell": {"a": 6.163, "c": 12.914}, "sites": [["Ag", "2c", "1/3", "2/3", 0.25], ["Sc", "2a", 0, 0, 0.25], ["P", "4f", "1/3", "2/3", 0.6644], ["S", "12i", 0.0303, 0.3383, 0.621]], "relaxed_in": "r²SCAN+rVV10", "starting_structure": "a measured one from the Crystallography Open Database"}, "ground_state": {"method": "r²SCAN+rVV10", "program": "dft", "energy_above_hull_meV_per_atom": 0, "magnetic_order": "none"}, "notes_on_the_results": {"on_the_method": {"known_error": "We have no test on bands as narrow as its electrons' and holes', whose masses depend strongly on the functional, and whose real carriers often hop as small polarons."}}, "run_times": {"this_property": ["r²SCAN+rVV10 single point with band energies, 6 runs (20 atoms, 32 k-points): from 11 s (bands at 19 k-points) to 59 s (bands at 320 k-points) on 16 vCPUs (AMD EPYC), summing to 3.3 min.", "r²SCAN+rVV10 single point with band energies (20 atoms, 32 k-points, bands at 2 k-points): 22 s on 4 vCPUs (Intel Xeon).", "BoltzTraP2, band interpolation and Boltzmann transport (20 atoms, 10 bands, 413 irreducible k-points): 14 s on 4 vCPUs (Intel Xeon).", "Together these used 55 vCPU-minutes."]}}